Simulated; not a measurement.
{"material": "amorphous Ti₂Y₂O₇ on GaN", "family": "amorphous insulators on GaN and silicon carbide", "design": {"channel": "GaN", "host": "Y", "guest": "Ti", "share": 0.5, "nitrogen": 0}, "what": "one periodic stack of amorphous Ti₂Y₂O₇ and GaN(0001), with two interfaces", "formula": "Ga120Ti20Y20H18N120O79", "method": "Quenched from the melt with the learned potential PET-MAD, and partly relaxed in r²SCAN with the channel's inner planes held. The barriers use this stack's line-up, HSE06 edges for the channel, and dielectric-dependent PBE0 edges for the vibrating glass. The channel is two mirrored halves, whose backs are capped with hydrogen and face each other across a gap.", "check_against_measurements": {"summary": "Barriers for holes were compared with 18 photoemission values from three groups, mostly of simple oxides on GaN. A change of insulator within one group's values was 0.63 eV off, against 1.03 eV for predicting no change, but among the metal oxides alone it was hardly better than predicting no change. Barriers for electrons failed the same check (1.6 eV off, no better than no change), and oxynitrides, the interface's own dipole and the other properties are unchecked.", "properties": {"barrier for holes": {"bar": "missed, with an error in a change of 0.63 eV, where 0.5 was allowed and predicting no change gives 1.03", "least_change_taken_as_resolved": "0.65 eV"}}, "failed": {"barrier for electrons": "an error in a change of 1.63 eV, against a bar of 0.50 and 1.60 for predicting no change"}}, "known_limit": "Against 12 measured cases on GaN and SiC, ten of this method's conduction edges were within about 0.8 eV, as often high as low. MgO's was about 3 eV too low, and that of an oxide of Al and Ti 1.5 eV too high. So a change in the barrier for electrons between insulators was no better than predicting none.", "caveats": ["By our own rule, a cell is partly crystallised if its cations' strongest Bragg peak is over half a perfect crystal's. Glassy ones have 0.15 to 0.4 of it, and some lie between.", "The hybrid's gaps of these glasses can miss those of real films by about 2 eV either way. Silica's is 9.9 eV against a measured 8.9 (Afanas'ev and Stesmans, 2000), and MgO's barriers on GaN are 2.3 eV for holes and 0.1 for electrons, against a measured 1.2 and 2.8 (Supardan and colleagues, 2019)."], "against_photoemission": "This very pair wasn't compared. In the check's TiO₂ on GaN, the insulator's conduction edge over the channel's valence edge is 0.53 eV above one group's measured value, and the barrier for holes is 0.34 eV above one group's measured value. This design may miss by another amount.", "quench_ps": 13.8, "partly_crystallised": false, "strongest_bragg_peak_of_the_cations": 0.336, "barriers_ev": {"electrons": 0.879, "holes": 1.189}, "r2scan_gap_at_one_k_point_ev": 1.982, "largest_force_left_ev_angstrom": 0.09, "structure_from_learned_potential": {"lattice_angstrom": [[9.567, 5.524, 0.0], [-9.567, 5.524, 0.0], [0.0, 0.0, 45.492]], "sites_fractional": [["Ga", 0.9966, 0.4995, 0.6182], ["Ga", 0.165, 0.8294, 0.6188], ["Ga", 0.0018, 0.9973, 0.6147], ["Ga", 0.1639, 0.3328, 0.6147], ["Ga", 0.329, 0.6646, 0.6168], ["Ga", 0.3299, 0.162, 0.6158], ["Ga", 0.4968, 0.4942, 0.6145], ["Ga", 0.6618, 0.8278, 0.6153], ["Ga", 0.4983, 0.9969, 0.6172], ["Ga", 0.6676, 0.3317, 0.617], ["Ga", 0.8264, 0.6633, 0.618], ["Ga", 0.8371, 0.1659, 0.6193], ["N", 0.1643, 0.6657, 0.6029], ["N", 0.331, 0.9955, 0.6032], ["N", 0.1678, 0.1661, 0.6013], ["N", 0.3326, 0.5002, 0.6027], ["N", 0.497, 0.8313, 0.6023], ["N", 0.4988, 0.3278, 0.6024], ["N", 0.6625, 0.6627, 0.6017], ["N", 0.8309, 0.9965, 0.6035], ["N", 0.668, 0.1639, 0.6045], ["N", 0.8286, 0.4992, 0.6032], ["N", 0.9977, 0.8268, 0.6034], ["N", 0.9955, 0.3327, 0.6024], ["Ga", 0.1661, 0.6667, 0.5601], ["Ga", 0.3327, 0.9987, 0.56], ["Ga", 0.1673, 0.1668, 0.5589], ["Ga", 0.3333, 0.5006, 0.5595], ["Ga", 0.4993, 0.833, 0.5596], ["Ga", 0.5002, 0.3323, 0.5594], ["Ga", 0.6669, 0.6664, 0.5592], ["Ga", 0.8329, 0.0002, 0.56], ["Ga", 0.6673, 0.1663, 0.5605], ["Ga", 0.833, 0.5002, 0.5602], ["Ga", 0.9999, 0.8316, 0.5601], ["Ga", 0.9986, 0.3334, 0.5599], ["N", 0.0, 0.5, 0.5456], ["N", 0.1667, 0.8333, 0.5456], ["N", 0.0, 0.0, 0.5456], ["N", 0.1667, 0.3333, 0.5456], ["N", 0.3333, 0.6667, 0.5456], ["N", 0.3333, 0.1667, 0.5456], ["N", 0.5, 0.5, 0.5456], ["N", 0.6667, 0.8333, 0.5456], ["N", 0.5, 0.0, 0.5456], ["N", 0.6667, 0.3333, 0.5456], ["N", 0.8333, 0.6667, 0.5456], ["N", 0.8333, 0.1667, 0.5456], ["Ga", 0.0, 0.5, 0.5026], ["Ga", 0.1667, 0.8333, 0.5026], ["Ga", 0.0, 0.0, 0.5026], ["Ga", 0.1667, 0.3333, 0.5026], ["Ga", 0.3333, 0.6667, 0.5026], ["Ga", 0.3333, 0.1667, 0.5026], ["Ga", 0.5, 0.5, 0.5026], ["Ga", 0.6667, 0.8333, 0.5026], ["Ga", 0.5, 0.0, 0.5026], ["Ga", 0.6667, 0.3333, 0.5026], ["Ga", 0.8333, 0.6667, 0.5026], ["Ga", 0.8333, 0.1667, 0.5026], ["N", 0.1667, 0.6667, 0.4885], ["N", 0.3333, 1.0, 0.4885], ["N", 0.1667, 0.1667, 0.4885], ["N", 0.3333, 0.5, 0.4885], ["N", 0.5, 0.8333, 0.4885], ["N", 0.5, 0.3333, 0.4885], ["N", 0.6667, 0.6667, 0.4885], ["N", 0.8333, 1.0, 0.4885], ["N", 0.6667, 0.1667, 0.4885], ["N", 0.8333, 0.5, 0.4885], ["N", 0.0, 0.8333, 0.4885], ["N", 1.0, 0.3333, 0.4885], ["Ga", 0.1667, 0.6667, 0.4455], ["Ga", 0.3333, 1.0, 0.4455], ["Ga", 0.1667, 0.1667, 0.4455], ["Ga", 0.3333, 0.5, 0.4455], ["Ga", 0.5, 0.8333, 0.4455], ["Ga", 0.5, 0.3333, 0.4455], ["Ga", 0.6667, 0.6667, 0.4455], ["Ga", 0.8333, 1.0, 0.4455], ["Ga", 0.6667, 0.1667, 0.4455], ["Ga", 0.8333, 0.5, 0.4455], ["Ga", 0.0, 0.8333, 0.4455], ["Ga", 1.0, 0.3333, 0.4455], ["N", 0.0, 0.5, 0.4314], ["N", 0.1667, 0.8333, 0.4314], ["N", 0.0, 0.0, 0.4314], ["N", 0.1667, 0.3333, 0.4314], ["N", 0.3333, 0.6667, 0.4314], ["N", 0.3333, 0.1667, 0.4314], ["N", 0.5, 0.5, 0.4314], ["N", 0.6667, 0.8333, 0.4314], ["N", 0.5, 0.0, 0.4314], ["N", 0.6667, 0.3333, 0.4314], ["N", 0.8333, 0.6667, 0.4314], ["N", 0.8333, 0.1667, 0.4314], ["Ga", 0.0, 0.5, 0.3884], ["Ga", 0.1667, 0.8333, 0.3884], ["Ga", 0.0, 0.0, 0.3884], ["Ga", 0.1667, 0.3333, 0.3884], ["Ga", 0.3333, 0.6667, 0.3884], ["Ga", 0.3333, 0.1667, 0.3884], ["Ga", 0.5, 0.5, 0.3884], ["Ga", 0.6667, 0.8333, 0.3884], ["Ga", 0.5, 0.0, 0.3884], ["Ga", 0.6667, 0.3333, 0.3884], ["Ga", 0.8333, 0.6667, 0.3884], ["Ga", 0.8333, 0.1667, 0.3884], ["N", 0.1667, 0.6667, 0.3743], ["N", 0.3333, 1.0, 0.3743], ["N", 0.1667, 0.1667, 0.3743], ["N", 0.3333, 0.5, 0.3743], ["N", 0.5, 0.8333, 0.3743], ["N", 0.5, 0.3333, 0.3743], ["N", 0.6667, 0.6667, 0.3743], ["N", 0.8333, 1.0, 0.3743], ["N", 0.6667, 0.1667, 0.3743], ["N", 0.8333, 0.5, 0.3743], ["N", 0.0, 0.8333, 0.3743], ["N", 1.0, 0.3333, 0.3743], ["H", 0.3333, 1.0, 0.3519], ["H", 0.1667, 0.1667, 0.3519], ["H", 0.3333, 0.5, 0.3519], ["H", 0.5, 0.8333, 0.3519], ["H", 0.6667, 0.6667, 0.3519], ["H", 0.6667, 0.1667, 0.3519], ["H", 0.8333, 0.5, 0.3519], ["H", 0.0, 0.8333, 0.3519], ["H", 1.0, 0.3333, 0.3519], ["Ga", 0.0014, 0.4995, 0.9992], ["Ga", 0.1762, 0.839, 0.9996], ["Ga", 0.005, 0.0019, 0.9998], ["Ga", 0.1713, 0.3365, 0.0017], ["Ga", 0.3376, 0.6723, 0.9983], ["Ga", 0.3343, 0.1702, 0.0016], ["Ga", 0.5036, 0.5043, 0.9992], ["Ga", 0.6718, 0.8376, 0.9994], ["Ga", 0.5048, 0.0069, 0.0012], ["Ga", 0.668, 0.335, 0.9968], ["Ga", 0.8432, 0.6708, 0.0005], ["Ga", 0.8363, 0.1662, 0.9987], ["N", 0.1686, 0.6662, 0.0132], ["N", 0.3389, 0.0067, 0.0153], ["N", 0.1673, 0.1688, 0.0148], ["N", 0.3375, 0.5046, 0.0136], ["N", 0.5043, 0.8372, 0.0138], ["N", 0.5039, 0.3376, 0.0135], ["N", 0.6725, 0.6706, 0.0132], ["N", 0.8384, 0.0022, 0.0138], ["N", 0.6751, 0.1744, 0.0134], ["N", 0.8345, 0.4987, 0.0133], ["N", 0.0068, 0.8379, 0.0143], ["N", 0.0022, 0.3332, 0.014], ["Ga", 0.1669, 0.6663, 0.0563], ["Ga", 0.3338, 0.0006, 0.0575], ["Ga", 0.1664, 0.1665, 0.0575], ["Ga", 0.3344, 0.5012, 0.0568], ["Ga", 0.5005, 0.8336, 0.0567], ["Ga", 0.5014, 0.3343, 0.0566], ["Ga", 0.6676, 0.6674, 0.0565], ["Ga", 0.8341, 0.0005, 0.0567], ["Ga", 0.6685, 0.1687, 0.0565], ["Ga", 0.8331, 0.4989, 0.0564], ["Ga", 0.0012, 0.8341, 0.0569], ["Ga", 0.9997, 0.3331, 0.0568], ["N", 0.0, 0.5, 0.0712], ["N", 0.1667, 0.8333, 0.0712], ["N", 0.0, 0.0, 0.0712], ["N", 0.1667, 0.3333, 0.0712], ["N", 0.3333, 0.6667, 0.0712], ["N", 0.3333, 0.1667, 0.0712], ["N", 0.5, 0.5, 0.0712], ["N", 0.6667, 0.8333, 0.0712], ["N", 0.5, 0.0, 0.0712], ["N", 0.6667, 0.3333, 0.0712], ["N", 0.8333, 0.6667, 0.0712], ["N", 0.8333, 0.1667, 0.0712], ["Ga", 0.0, 0.5, 0.1142], ["Ga", 0.1667, 0.8333, 0.1142], ["Ga", 0.0, 0.0, 0.1142], ["Ga", 0.1667, 0.3333, 0.1142], ["Ga", 0.3333, 0.6667, 0.1142], ["Ga", 0.3333, 0.1667, 0.1142], ["Ga", 0.5, 0.5, 0.1142], ["Ga", 0.6667, 0.8333, 0.1142], ["Ga", 0.5, 0.0, 0.1142], ["Ga", 0.6667, 0.3333, 0.1142], ["Ga", 0.8333, 0.6667, 0.1142], ["Ga", 0.8333, 0.1667, 0.1142], ["N", 0.1667, 0.6667, 0.1283], ["N", 0.3333, 1.0, 0.1283], ["N", 0.1667, 0.1667, 0.1283], ["N", 0.3333, 0.5, 0.1283], ["N", 0.5, 0.8333, 0.1283], ["N", 0.5, 0.3333, 0.1283], ["N", 0.6667, 0.6667, 0.1283], ["N", 0.8333, 1.0, 0.1283], ["N", 0.6667, 0.1667, 0.1283], ["N", 0.8333, 0.5, 0.1283], ["N", 0.0, 0.8333, 0.1283], ["N", 1.0, 0.3333, 0.1283], ["Ga", 0.1667, 0.6667, 0.1713], ["Ga", 0.3333, 1.0, 0.1713], ["Ga", 0.1667, 0.1667, 0.1713], ["Ga", 0.3333, 0.5, 0.1713], ["Ga", 0.5, 0.8333, 0.1713], ["Ga", 0.5, 0.3333, 0.1713], ["Ga", 0.6667, 0.6667, 0.1713], ["Ga", 0.8333, 1.0, 0.1713], ["Ga", 0.6667, 0.1667, 0.1713], ["Ga", 0.8333, 0.5, 0.1713], ["Ga", 0.0, 0.8333, 0.1713], ["Ga", 1.0, 0.3333, 0.1713], ["N", 0.0, 0.5, 0.1853], ["N", 0.1667, 0.8333, 0.1853], ["N", 0.0, 0.0, 0.1853], ["N", 0.1667, 0.3333, 0.1853], ["N", 0.3333, 0.6667, 0.1853], ["N", 0.3333, 0.1667, 0.1853], ["N", 0.5, 0.5, 0.1853], ["N", 0.6667, 0.8333, 0.1853], ["N", 0.5, 0.0, 0.1853], ["N", 0.6667, 0.3333, 0.1853], ["N", 0.8333, 0.6667, 0.1853], ["N", 0.8333, 0.1667, 0.1853], ["Ga", 0.0, 0.5, 0.2284], ["Ga", 0.1667, 0.8333, 0.2284], ["Ga", 0.0, 0.0, 0.2284], ["Ga", 0.1667, 0.3333, 0.2284], ["Ga", 0.3333, 0.6667, 0.2284], ["Ga", 0.3333, 0.1667, 0.2284], ["Ga", 0.5, 0.5, 0.2284], ["Ga", 0.6667, 0.8333, 0.2284], ["Ga", 0.5, 0.0, 0.2284], ["Ga", 0.6667, 0.3333, 0.2284], ["Ga", 0.8333, 0.6667, 0.2284], ["Ga", 0.8333, 0.1667, 0.2284], ["N", 0.1667, 0.6667, 0.2424], ["N", 0.3333, 1.0, 0.2424], ["N", 0.1667, 0.1667, 0.2424], ["N", 0.3333, 0.5, 0.2424], ["N", 0.5, 0.8333, 0.2424], ["N", 0.5, 0.3333, 0.2424], ["N", 0.6667, 0.6667, 0.2424], ["N", 0.8333, 1.0, 0.2424], ["N", 0.6667, 0.1667, 0.2424], ["N", 0.8333, 0.5, 0.2424], ["N", 0.0, 0.8333, 0.2424], ["N", 1.0, 0.3333, 0.2424], ["H", 0.3333, 1.0, 0.2649], ["H", 0.1667, 0.1667, 0.2649], ["H", 0.3333, 0.5, 0.2649], ["H", 0.5, 0.8333, 0.2649], ["H", 0.6667, 0.6667, 0.2649], ["H", 0.6667, 0.1667, 0.2649], ["H", 0.8333, 0.5, 0.2649], ["H", 0.0, 0.8333, 0.2649], ["H", 1.0, 0.3333, 0.2649], ["O", 0.8812, 0.3097, 0.7818], ["O", 0.6895, 0.2077, 0.7406], ["O", 0.0151, 0.1619, 0.9135], ["O", 0.6467, 0.7702, 0.7565], ["O", 0.6114, 0.7824, 0.6555], ["O", 0.5314, 0.9611, 0.7694], ["O", 0.1934, 0.9894, 0.7086], ["O", 0.2024, 0.8578, 0.9608], ["O", 0.8672, 0.6667, 0.9605], ["Y", 0.0164, 0.5393, 0.8742], ["Ti", 0.3993, 0.7298, 0.8571], ["O", 0.0043, 0.3245, 0.855], ["Y", 0.4617, 0.1497, 0.9334], ["O", 0.4135, 0.8936, 0.8447], ["O", 0.7759, 0.0597, 0.8069], ["Ti", 0.1113, 0.2888, 0.8782], ["O", 0.6731, 0.4912, 0.7625], ["Ti", 0.9305, 0.7375, 0.838], ["Y", 0.121, 0.609, 0.6924], ["O", 0.9885, 0.5213, 0.6568], ["O", 0.7357, 0.7137, 0.7101], ["O", 0.8819, 0.7007, 0.7959], ["Ti", 0.5478, 0.2637, 0.8381], ["Y", 0.4212, 0.7469, 0.7481], ["Ti", 0.7577, 0.9064, 0.7245], ["O", 0.444, 0.9902, 0.9049], ["O", 0.1065, 0.8877, 0.839], ["O", 0.9318, 0.8568, 0.7484], ["O", 0.347, 0.8348, 0.7056], ["Y", 0.0443, 0.8137, 0.9312], ["O", 0.2162, 0.6156, 0.8475], ["Ti", 0.0287, 0.4093, 0.75], ["O", 0.8473, 0.8248, 0.9151], ["O", 0.5624, 0.2064, 0.7959], ["Y", 0.8111, 0.4565, 0.7972], ["O", 0.3219, 0.6782, 0.6577], ["O", 0.1082, 0.4299, 0.9071], ["O", 0.0181, 0.0076, 0.9578], ["Ti", 0.6109, 0.5888, 0.7423], ["O", 0.3152, 0.1849, 0.9611], ["O", 0.2099, 0.5501, 0.7328], ["O", 0.1731, 0.848, 0.6604], ["Ti", 0.7132, 0.1103, 0.7733], ["O", 0.514, 0.6891, 0.8368], ["O", 0.644, 0.3407, 0.9554], ["Y", 0.5247, 0.2632, 0.7495], ["O", 0.3622, 0.6821, 0.9581], ["O", 0.9898, 0.4563, 0.959], ["O", 0.088, 0.1346, 0.8551], ["Ti", 0.8351, 0.9732, 0.9317], ["O", 0.3538, 0.159, 0.6571], ["Ti", 0.1478, 0.6039, 0.8066], ["O", 0.8173, 0.0416, 0.7531], ["O", 0.5214, 0.0347, 0.9618], ["Y", 0.969, 0.8288, 0.69], ["O", 0.2423, 0.2572, 0.8085], ["Y", 0.3792, 0.9618, 0.8006], ["Y", 0.7285, 0.1962, 0.6946], ["Ti", 0.1649, 0.0871, 0.8254], ["O", 0.1481, 0.3172, 0.6541], ["O", 0.1247, 0.742, 0.8943], ["O", 0.0247, 0.5785, 0.7722], ["O", 0.6562, 0.3195, 0.6593], ["Y", 0.2975, 0.4038, 0.7255], ["O", 0.8625, 0.1598, 0.9574], ["Y", 0.3772, 0.4764, 0.8117], ["O", 0.9457, 0.3775, 0.7148], ["O", 0.478, 0.6571, 0.7037], ["O", 0.5296, 0.4394, 0.7108], ["O", 0.5061, 0.4722, 0.6557], ["Ti", 0.1717, 0.1503, 0.9346], ["O", 0.7937, 0.6822, 0.6577], ["Ti", 0.6159, 0.6406, 0.677], ["O", 0.3242, 0.2387, 0.7492], ["Y", 0.3516, 0.5245, 0.9293], ["O", 0.0885, 0.2842, 0.755], ["O", 0.165, 0.4567, 0.7992], ["O", 0.295, 0.3101, 0.9085], ["O", 0.5144, 0.4099, 0.8365], ["O", 0.2017, 0.035, 0.9118], ["Ti", 0.3143, 0.9841, 0.6859], ["O", 0.1836, 0.9008, 0.7717], ["Ti", 0.4699, 0.8164, 0.6788], ["O", 0.989, 0.5882, 0.8286], ["Ti", 0.0302, 0.1602, 0.6739], ["O", 0.025, 0.0385, 0.7961], ["O", 0.4893, 0.1674, 0.7025], ["Ti", 0.5021, 0.305, 0.6767], ["O", 0.9147, 0.9946, 0.703], ["Y", 0.5099, 0.876, 0.9322], ["O", 0.4414, 0.5364, 0.7621], ["O", 0.0241, 0.7033, 0.7202], ["Ti", 0.4324, 0.3833, 0.8775], ["Ti", 0.0129, 0.3244, 0.9418], ["O", 0.6918, 0.87, 0.9588], ["O", 0.8567, 0.1607, 0.6604], ["Y", 0.6873, 0.5359, 0.9359], ["Y", 0.2799, 0.9458, 0.8747], ["O", 0.7297, 0.3474, 0.8404], ["O", 0.3454, 0.1001, 0.8334], ["O", 0.3082, 0.7367, 0.7901], ["O", 0.0296, 0.0125, 0.6544], ["Y", 0.8076, 0.8765, 0.793], ["O", 0.8518, 0.6383, 0.8714], ["O", 0.1514, 0.2155, 0.704], ["O", 0.4416, 0.7091, 0.8955], ["O", 0.171, 0.3376, 0.9594], ["O", 0.5568, 0.5395, 0.8972], ["Y", 0.0019, 0.2311, 0.8098], ["Y", 0.6987, 0.7616, 0.8777], ["O", 0.293, 0.4129, 0.86], ["O", 0.4885, 0.2506, 0.8808], ["O", 0.8246, 0.8275, 0.8389], ["O", 0.4933, 0.977, 0.6584], ["Y", 0.1059, 0.0858, 0.7463], ["Ti", 0.0197, 0.7579, 0.76], ["O", 0.7125, 0.9509, 0.9035], ["O", 0.6361, 0.9463, 0.7058], ["O", 0.5118, 0.5215, 0.9585]]}, "structure_after_r2scan": {"lattice_angstrom": [[9.567, 5.524, 0.0], [-9.567, 5.524, 0.0], [0.0, 0.0, 45.492]], "sites_fractional": [["Ga", 0.9958, 0.499, 0.6183], ["Ga", 0.164, 0.8288, 0.6188], ["Ga", 0.0008, 0.9967, 0.6147], ["Ga", 0.1626, 0.3315, 0.6151], ["Ga", 0.3279, 0.6642, 0.6169], ["Ga", 0.3287, 0.1612, 0.6158], ["Ga", 0.4957, 0.4932, 0.6148], ["Ga", 0.6606, 0.8273, 0.6154], ["Ga", 0.4979, 0.9963, 0.6177], ["Ga", 0.6663, 0.3309, 0.6174], ["Ga", 0.8254, 0.663, 0.6178], ["Ga", 0.836, 0.165, 0.6194], ["N", 0.1635, 0.6653, 0.6029], ["N", 0.3307, 0.9951, 0.6034], ["N", 0.1669, 0.1655, 0.6013], ["N", 0.3314, 0.4992, 0.6029], ["N", 0.496, 0.8309, 0.6024], ["N", 0.498, 0.3271, 0.6025], ["N", 0.661, 0.6619, 0.6017], ["N", 0.8301, 0.9958, 0.6035], ["N", 0.6672, 0.1636, 0.6046], ["N", 0.8274, 0.4983, 0.6033], ["N", 0.9969, 0.8265, 0.6034], ["N", 0.9948, 0.332, 0.6027], ["Ga", 0.166, 0.6667, 0.5602], ["Ga", 0.3328, 0.9986, 0.5602], ["Ga", 0.1673, 0.1669, 0.559], ["Ga", 0.3331, 0.5005, 0.5596], ["Ga", 0.4991, 0.8331, 0.5597], ["Ga", 0.5002, 0.3323, 0.5595], ["Ga", 0.6667, 0.6663, 0.5593], ["Ga", 0.8328, 0.0002, 0.56], ["Ga", 0.6672, 0.1663, 0.5607], ["Ga", 0.8328, 0.5, 0.5603], ["Ga", 0.9999, 0.8316, 0.5601], ["Ga", 0.9985, 0.3334, 0.5601], ["N", 0.0, 0.5, 0.5456], ["N", 0.1667, 0.8333, 0.5456], ["N", 0.0, 0.0, 0.5456], ["N", 0.1667, 0.3333, 0.5456], ["N", 0.3333, 0.6667, 0.5456], ["N", 0.3333, 0.1667, 0.5456], ["N", 0.5, 0.5, 0.5456], ["N", 0.6667, 0.8333, 0.5456], ["N", 0.5, 0.0, 0.5456], ["N", 0.6667, 0.3333, 0.5456], ["N", 0.8333, 0.6667, 0.5456], ["N", 0.8333, 0.1667, 0.5456], ["Ga", 0.0, 0.5, 0.5026], ["Ga", 0.1667, 0.8333, 0.5026], ["Ga", 0.0, 0.0, 0.5026], ["Ga", 0.1667, 0.3333, 0.5026], ["Ga", 0.3333, 0.6667, 0.5026], ["Ga", 0.3333, 0.1667, 0.5026], ["Ga", 0.5, 0.5, 0.5026], ["Ga", 0.6667, 0.8333, 0.5026], ["Ga", 0.5, 0.0, 0.5026], ["Ga", 0.6667, 0.3333, 0.5026], ["Ga", 0.8333, 0.6667, 0.5026], ["Ga", 0.8333, 0.1667, 0.5026], ["N", 0.1667, 0.6667, 0.4885], ["N", 0.3333, 1.0, 0.4885], ["N", 0.1667, 0.1667, 0.4885], ["N", 0.3333, 0.5, 0.4885], ["N", 0.5, 0.8333, 0.4885], ["N", 0.5, 0.3333, 0.4885], ["N", 0.6667, 0.6667, 0.4885], ["N", 0.8333, 1.0, 0.4885], ["N", 0.6667, 0.1667, 0.4885], ["N", 0.8333, 0.5, 0.4885], ["N", 0.0, 0.8333, 0.4885], ["N", 1.0, 0.3333, 0.4885], ["Ga", 0.1667, 0.6667, 0.4455], ["Ga", 0.3333, 1.0, 0.4455], ["Ga", 0.1667, 0.1667, 0.4455], ["Ga", 0.3333, 0.5, 0.4455], ["Ga", 0.5, 0.8333, 0.4455], ["Ga", 0.5, 0.3333, 0.4455], ["Ga", 0.6667, 0.6667, 0.4455], ["Ga", 0.8333, 1.0, 0.4455], ["Ga", 0.6667, 0.1667, 0.4455], ["Ga", 0.8333, 0.5, 0.4455], ["Ga", 0.0, 0.8333, 0.4455], ["Ga", 1.0, 0.3333, 0.4455], ["N", 0.0, 0.5, 0.4314], ["N", 0.1667, 0.8333, 0.4314], ["N", 0.0, 0.0, 0.4314], ["N", 0.1667, 0.3333, 0.4314], ["N", 0.3333, 0.6667, 0.4314], ["N", 0.3333, 0.1667, 0.4314], ["N", 0.5, 0.5, 0.4314], ["N", 0.6667, 0.8333, 0.4314], ["N", 0.5, 0.0, 0.4314], ["N", 0.6667, 0.3333, 0.4314], ["N", 0.8333, 0.6667, 0.4314], ["N", 0.8333, 0.1667, 0.4314], ["Ga", 0.0, 0.5, 0.3884], ["Ga", 0.1667, 0.8333, 0.3884], ["Ga", 0.0, 0.0, 0.3884], ["Ga", 0.1667, 0.3333, 0.3884], ["Ga", 0.3333, 0.6667, 0.3884], ["Ga", 0.3333, 0.1667, 0.3884], ["Ga", 0.5, 0.5, 0.3884], ["Ga", 0.6667, 0.8333, 0.3884], ["Ga", 0.5, 0.0, 0.3884], ["Ga", 0.6667, 0.3333, 0.3884], ["Ga", 0.8333, 0.6667, 0.3884], ["Ga", 0.8333, 0.1667, 0.3884], ["N", 0.1667, 0.6667, 0.3743], ["N", 0.3333, 1.0, 0.3743], ["N", 0.1667, 0.1667, 0.3743], ["N", 0.3333, 0.5, 0.3743], ["N", 0.5, 0.8333, 0.3743], ["N", 0.5, 0.3333, 0.3743], ["N", 0.6667, 0.6667, 0.3743], ["N", 0.8333, 1.0, 0.3743], ["N", 0.6667, 0.1667, 0.3743], ["N", 0.8333, 0.5, 0.3743], ["N", 0.0, 0.8333, 0.3743], ["N", 1.0, 0.3333, 0.3743], ["H", 0.3333, 1.0, 0.3519], ["H", 0.1667, 0.1667, 0.3519], ["H", 0.3333, 0.5, 0.3519], ["H", 0.5, 0.8333, 0.3519], ["H", 0.6667, 0.6667, 0.3519], ["H", 0.6667, 0.1667, 0.3519], ["H", 0.8333, 0.5, 0.3519], ["H", 0.0, 0.8333, 0.3519], ["H", 1.0, 0.3333, 0.3519], ["Ga", 0.0009, 0.5003, 0.9995], ["Ga", 0.1731, 0.838, 0.999], ["Ga", 0.0033, 0.0015, 0.9999], ["Ga", 0.1705, 0.337, 0.002], ["Ga", 0.3367, 0.6725, 0.9984], ["Ga", 0.3328, 0.1698, 0.0019], ["Ga", 0.5028, 0.5049, 0.9989], ["Ga", 0.6704, 0.8384, 0.9998], ["Ga", 0.5035, 0.0079, 0.0016], ["Ga", 0.6678, 0.3371, 0.9968], ["Ga", 0.8432, 0.6717, 0.0001], ["Ga", 0.8358, 0.1669, 0.9993], ["N", 0.1682, 0.667, 0.0132], ["N", 0.3361, 0.0053, 0.0151], ["N", 0.1661, 0.1688, 0.0149], ["N", 0.3373, 0.5053, 0.0137], ["N", 0.5033, 0.8381, 0.0138], ["N", 0.5029, 0.3378, 0.0133], ["N", 0.6722, 0.6711, 0.013], ["N", 0.8376, 0.0026, 0.0141], ["N", 0.6743, 0.1755, 0.0134], ["N", 0.8342, 0.4998, 0.0133], ["N", 0.0057, 0.8382, 0.0143], ["N", 0.0018, 0.334, 0.0143], ["Ga", 0.1669, 0.6666, 0.0563], ["Ga", 0.3332, 0.0002, 0.0574], ["Ga", 0.1661, 0.1665, 0.0575], ["Ga", 0.3344, 0.5014, 0.0568], ["Ga", 0.5002, 0.8336, 0.0568], ["Ga", 0.5013, 0.3344, 0.0565], ["Ga", 0.6676, 0.6674, 0.0564], ["Ga", 0.8341, 0.0005, 0.0569], ["Ga", 0.6684, 0.1689, 0.0565], ["Ga", 0.833, 0.4992, 0.0564], ["Ga", 0.001, 0.834, 0.0569], ["Ga", 0.9997, 0.3333, 0.057], ["N", 0.0, 0.5, 0.0712], ["N", 0.1667, 0.8333, 0.0712], ["N", 0.0, 0.0, 0.0712], ["N", 0.1667, 0.3333, 0.0712], ["N", 0.3333, 0.6667, 0.0712], ["N", 0.3333, 0.1667, 0.0712], ["N", 0.5, 0.5, 0.0712], ["N", 0.6667, 0.8333, 0.0712], ["N", 0.5, 0.0, 0.0712], ["N", 0.6667, 0.3333, 0.0712], ["N", 0.8333, 0.6667, 0.0712], ["N", 0.8333, 0.1667, 0.0712], ["Ga", 0.0, 0.5, 0.1142], ["Ga", 0.1667, 0.8333, 0.1142], ["Ga", 0.0, 0.0, 0.1142], ["Ga", 0.1667, 0.3333, 0.1142], ["Ga", 0.3333, 0.6667, 0.1142], ["Ga", 0.3333, 0.1667, 0.1142], ["Ga", 0.5, 0.5, 0.1142], ["Ga", 0.6667, 0.8333, 0.1142], ["Ga", 0.5, 0.0, 0.1142], ["Ga", 0.6667, 0.3333, 0.1142], ["Ga", 0.8333, 0.6667, 0.1142], ["Ga", 0.8333, 0.1667, 0.1142], ["N", 0.1667, 0.6667, 0.1283], ["N", 0.3333, 1.0, 0.1283], ["N", 0.1667, 0.1667, 0.1283], ["N", 0.3333, 0.5, 0.1283], ["N", 0.5, 0.8333, 0.1283], ["N", 0.5, 0.3333, 0.1283], ["N", 0.6667, 0.6667, 0.1283], ["N", 0.8333, 1.0, 0.1283], ["N", 0.6667, 0.1667, 0.1283], ["N", 0.8333, 0.5, 0.1283], ["N", 0.0, 0.8333, 0.1283], ["N", 1.0, 0.3333, 0.1283], ["Ga", 0.1667, 0.6667, 0.1713], ["Ga", 0.3333, 1.0, 0.1713], ["Ga", 0.1667, 0.1667, 0.1713], ["Ga", 0.3333, 0.5, 0.1713], ["Ga", 0.5, 0.8333, 0.1713], ["Ga", 0.5, 0.3333, 0.1713], ["Ga", 0.6667, 0.6667, 0.1713], ["Ga", 0.8333, 1.0, 0.1713], ["Ga", 0.6667, 0.1667, 0.1713], ["Ga", 0.8333, 0.5, 0.1713], ["Ga", 0.0, 0.8333, 0.1713], ["Ga", 1.0, 0.3333, 0.1713], ["N", 0.0, 0.5, 0.1853], ["N", 0.1667, 0.8333, 0.1853], ["N", 0.0, 0.0, 0.1853], ["N", 0.1667, 0.3333, 0.1853], ["N", 0.3333, 0.6667, 0.1853], ["N", 0.3333, 0.1667, 0.1853], ["N", 0.5, 0.5, 0.1853], ["N", 0.6667, 0.8333, 0.1853], ["N", 0.5, 0.0, 0.1853], ["N", 0.6667, 0.3333, 0.1853], ["N", 0.8333, 0.6667, 0.1853], ["N", 0.8333, 0.1667, 0.1853], ["Ga", 0.0, 0.5, 0.2284], ["Ga", 0.1667, 0.8333, 0.2284], ["Ga", 0.0, 0.0, 0.2284], ["Ga", 0.1667, 0.3333, 0.2284], ["Ga", 0.3333, 0.6667, 0.2284], ["Ga", 0.3333, 0.1667, 0.2284], ["Ga", 0.5, 0.5, 0.2284], ["Ga", 0.6667, 0.8333, 0.2284], ["Ga", 0.5, 0.0, 0.2284], ["Ga", 0.6667, 0.3333, 0.2284], ["Ga", 0.8333, 0.6667, 0.2284], ["Ga", 0.8333, 0.1667, 0.2284], ["N", 0.1667, 0.6667, 0.2424], ["N", 0.3333, 1.0, 0.2424], ["N", 0.1667, 0.1667, 0.2424], ["N", 0.3333, 0.5, 0.2424], ["N", 0.5, 0.8333, 0.2424], ["N", 0.5, 0.3333, 0.2424], ["N", 0.6667, 0.6667, 0.2424], ["N", 0.8333, 1.0, 0.2424], ["N", 0.6667, 0.1667, 0.2424], ["N", 0.8333, 0.5, 0.2424], ["N", 0.0, 0.8333, 0.2424], ["N", 1.0, 0.3333, 0.2424], ["H", 0.3333, 1.0, 0.2649], ["H", 0.1667, 0.1667, 0.2649], ["H", 0.3333, 0.5, 0.2649], ["H", 0.5, 0.8333, 0.2649], ["H", 0.6667, 0.6667, 0.2649], ["H", 0.6667, 0.1667, 0.2649], ["H", 0.8333, 0.5, 0.2649], ["H", 0.0, 0.8333, 0.2649], ["H", 1.0, 0.3333, 0.2649], ["O", 0.8718, 0.3028, 0.7817], ["O", 0.6838, 0.2052, 0.74], ["O", 0.0115, 0.1613, 0.9143], ["O", 0.6429, 0.7685, 0.7568], ["O", 0.6115, 0.7837, 0.6555], ["O", 0.5272, 0.9612, 0.7686], ["O", 0.1883, 0.9845, 0.7088], ["O", 0.1869, 0.8479, 0.9601], ["O", 0.8671, 0.6689, 0.9601], ["Y", 0.0337, 0.5464, 0.8752], ["Ti", 0.3937, 0.7381, 0.8573], ["O", 0.9979, 0.318, 0.8556], ["Y", 0.4655, 0.1597, 0.9335], ["O", 0.4091, 0.9, 0.8437], ["O", 0.7676, 0.0499, 0.8061], ["Ti", 0.1042, 0.2817, 0.879], ["O", 0.6674, 0.4905, 0.7626], ["Ti", 0.9285, 0.7275, 0.8412], ["Y", 0.1173, 0.6057, 0.6929], ["O", 0.9883, 0.5203, 0.6569], ["O", 0.73, 0.7065, 0.7102], ["O", 0.8822, 0.6977, 0.7967], ["Ti", 0.5347, 0.2678, 0.836], ["Y", 0.4178, 0.7455, 0.7479], ["Ti", 0.7544, 0.9019, 0.7246], ["O", 0.4517, 0.0033, 0.9047], ["O", 0.095, 0.884, 0.8417], ["O", 0.9221, 0.8509, 0.7494], ["O", 0.3442, 0.8333, 0.7056], ["Y", 0.0406, 0.8058, 0.9281], ["O", 0.2203, 0.6105, 0.8451], ["Ti", 0.0236, 0.4055, 0.7501], ["O", 0.8326, 0.8186, 0.9156], ["O", 0.5511, 0.2113, 0.7953], ["Y", 0.804, 0.4538, 0.7967], ["O", 0.3206, 0.6784, 0.6577], ["O", 0.1098, 0.4293, 0.9076], ["O", 0.0121, 0.0069, 0.958], ["Ti", 0.6035, 0.5857, 0.7425], ["O", 0.3107, 0.179, 0.9614], ["O", 0.2059, 0.5469, 0.733], ["O", 0.1696, 0.8454, 0.6604], ["Ti", 0.7125, 0.1048, 0.7717], ["O", 0.5086, 0.6968, 0.8375], ["O", 0.6455, 0.3479, 0.9555], ["Y", 0.5186, 0.2621, 0.7488], ["O", 0.3602, 0.6824, 0.9582], ["O", 0.9909, 0.457, 0.9595], ["O", 0.085, 0.1278, 0.8572], ["Ti", 0.8304, 0.9725, 0.9326], ["O", 0.3488, 0.1577, 0.6571], ["Ti", 0.14, 0.604, 0.8053], ["O", 0.8189, 0.0407, 0.7521], ["O", 0.5127, 0.037, 0.9622], ["Y", 0.9665, 0.8239, 0.6893], ["O", 0.2253, 0.2607, 0.8108], ["Y", 0.3744, 0.9625, 0.7992], ["Y", 0.7192, 0.1885, 0.694], ["Ti", 0.157, 0.0867, 0.8255], ["O", 0.1461, 0.3136, 0.6545], ["O", 0.1595, 0.7515, 0.8939], ["O", 0.0154, 0.5735, 0.7716], ["O", 0.6511, 0.317, 0.6596], ["Y", 0.2894, 0.3961, 0.727], ["O", 0.8611, 0.1613, 0.9582], ["Y", 0.3609, 0.483, 0.8134], ["O", 0.9426, 0.3734, 0.7149], ["O", 0.4774, 0.659, 0.7034], ["O", 0.5182, 0.4307, 0.7118], ["O", 0.5037, 0.4715, 0.656], ["Ti", 0.1673, 0.1463, 0.9351], ["O", 0.7912, 0.6806, 0.6575], ["Ti", 0.6148, 0.6411, 0.6766], ["O", 0.3146, 0.2302, 0.7506], ["Y", 0.3478, 0.5253, 0.929], ["O", 0.0829, 0.2799, 0.7554], ["O", 0.1497, 0.4532, 0.798], ["O", 0.295, 0.3077, 0.9097], ["O", 0.4991, 0.4128, 0.836], ["O", 0.193, 0.0298, 0.9119], ["Ti", 0.3106, 0.9815, 0.686], ["O", 0.1736, 0.8963, 0.7726], ["Ti", 0.4679, 0.8144, 0.679], ["O", 0.9862, 0.5835, 0.8292], ["Ti", 0.0258, 0.1564, 0.674], ["O", 0.0153, 0.0341, 0.7968], ["O", 0.481, 0.1628, 0.7025], ["Ti", 0.4958, 0.302, 0.6768], ["O", 0.9114, 0.9863, 0.7029], ["Y", 0.5033, 0.8797, 0.9325], ["O", 0.4351, 0.5358, 0.7629], ["O", 0.0176, 0.6996, 0.7202], ["Ti", 0.4253, 0.3832, 0.8775], ["Ti", 0.0114, 0.324, 0.9423], ["O", 0.6862, 0.8731, 0.9594], ["O", 0.8531, 0.1575, 0.6605], ["Y", 0.6881, 0.5442, 0.9352], ["Y", 0.2881, 0.9623, 0.8746], ["O", 0.716, 0.3567, 0.8394], ["O", 0.3343, 0.0974, 0.8312], ["O", 0.3042, 0.7357, 0.7895], ["O", 0.0269, 0.01, 0.6545], ["Y", 0.8026, 0.8634, 0.7946], ["O", 0.8854, 0.6385, 0.8775], ["O", 0.1433, 0.2104, 0.7047], ["O", 0.4441, 0.716, 0.8955], ["O", 0.1695, 0.3373, 0.9599], ["O", 0.554, 0.541, 0.8966], ["Y", 0.9918, 0.227, 0.8098], ["Y", 0.6792, 0.7688, 0.8791], ["O", 0.2849, 0.413, 0.8619], ["O", 0.4717, 0.243, 0.8787], ["O", 0.806, 0.7985, 0.8409], ["O", 0.4954, 0.979, 0.6589], ["Y", 0.0958, 0.0794, 0.7465], ["Ti", 0.0107, 0.753, 0.7603], ["O", 0.7096, 0.9586, 0.9045], ["O", 0.6337, 0.9448, 0.7062], ["O", 0.5096, 0.5227, 0.9582]]}, "definitions": "The barrier for holes is the channel's valence edge less the insulator's, and that for electrons is the insulator's conduction edge less the channel's. By our own rule, the glass's valence edge passes over one filled level for every 20 anions, which in oxides usually puts it 0.2 to 0.7 eV under the highest, and with nitrogen can put it further. Its conduction edge passes over up to as many empty levels that are spread over fewer than ten atoms.", "run_times": ["r²SCAN and HSE06 on the channel's crystal (4 atoms): 11 s on 16 vCPUs (Intel Xeon).", "melt, quench and vibrations of the glass with PET-MAD, 6 runs (99 atoms): 2,020 to 2,360 s each on 4 vCPUs (AMD EPYC).", "r²SCAN relaxation of the glass in the DFT code, 6 runs (99 atoms): 101 to 805 s each on 16 vCPUs (AMD EPYC, Intel Xeon).", "levels of the glass in the DFT code, once with HSE06 and twice with dielectric-dependent PBE0, 6 runs (99 atoms): 215 to 1,195 s each on 16 vCPUs (AMD EPYC, Intel Xeon).", "melt and quench of the insulator on the channel with PET-MAD, 10 runs (287 atoms): 691 to 1,631 s each on 16 vCPUs (AMD EPYC, Intel Xeon).", "r²SCAN relaxation of the stack in the DFT code, 10 runs (377 atoms): 365 to 616 s each on 16 vCPUs (AMD EPYC, Intel Xeon)."]}